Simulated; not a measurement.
{"material": "amorphous Sn₄₂Ga₃₈Zn₂₀ oxide", "nominal_atomic_percent": {"Ga": 14.56, "O": 61.69, "Sn": 16.09, "Zn": 7.66}, "how_its_cells_were_made": "The learned potential PET-MAD-S 1.6 cooled 6 melts of about 99 atoms (starting temperature 3200 to 3600 K) at 71 to 78 K/ps, with its pressure corrected to DFT's, to 45% of their starting temperature, and then to 300 K in a few ps. VASP, in r²SCAN+rVV10 without spin, then relaxed each glass's atoms and volume at 0 K. Springs kept the hot anions from pairing. So fast a quench leaves more disorder than a real glass has, and the composition may really crystallise or unmix.", "cell": "Number 2 of 6. One cell's values scatter about the glass's.", "atoms_in_the_cell": {"Ga": 14, "O": 60, "Sn": 16, "Zn": 7}, "structure": {"method": "A learned potential's quench, last relaxed in r²SCAN+rVV10 by our DFT code.", "cubic_cell_side_angstrom": 10.567, "positions_angstrom": {"Ga": [[9.59, 4.76, 5.67], [6.42, 9.64, 7.7], [4.3, 5.51, 9.43], [3.62, 9.92, 9.36], [7.0, 6.91, 8.85], [2.96, 1.12, 6.86], [4.17, 3.48, 4.67], [9.02, 6.81, 0.48], [7.13, 2.85, 5.35], [5.59, 4.94, 6.57], [8.96, 7.37, 3.44], [0.47, 4.07, 10.54], [8.87, 1.6, 10.32], [7.41, 7.51, 5.7]], "O": [[8.74, 3.43, 4.66], [3.53, 9.97, 6.11], [7.35, 2.88, 2.34], [5.84, 8.92, 5.1], [10.13, 8.0, 9.75], [8.6, 5.94, 9.12], [3.19, 3.76, 3.2], [4.81, 8.8, 8.26], [3.2, 6.39, 0.09], [2.08, 8.79, 9.16], [8.68, 6.17, 6.44], [0.24, 3.37, 3.17], [7.32, 2.72, 9.7], [2.81, 7.31, 5.16], [7.52, 8.17, 7.56], [8.12, 5.55, 1.46], [1.71, 8.54, 1.38], [6.05, 0.57, 6.82], [9.63, 3.09, 0.68], [0.84, 5.19, 5.81], [0.91, 5.91, 8.51], [7.68, 0.67, 0.86], [0.17, 5.81, 0.49], [4.7, 9.62, 0.37], [9.69, 5.68, 3.8], [7.18, 6.85, 3.86], [10.33, 0.95, 5.83], [6.66, 3.42, 7.08], [9.44, 0.54, 3.01], [2.16, 3.7, 0.81], [9.48, 0.95, 8.66], [3.82, 4.59, 6.08], [1.92, 0.68, 2.55], [1.88, 2.8, 6.7], [2.55, 0.47, 10.53], [5.27, 0.9, 3.04], [5.03, 4.73, 0.52], [7.14, 1.12, 4.74], [3.95, 1.81, 5.37], [9.53, 3.68, 7.29], [4.34, 6.72, 2.77], [5.7, 6.73, 6.18], [10.45, 8.8, 7.3], [1.88, 6.11, 2.59], [1.01, 2.9, 9.23], [4.03, 1.2, 8.48], [1.49, 0.53, 7.91], [9.44, 8.13, 1.85], [3.4, 6.45, 7.88], [6.84, 9.35, 2.34], [4.48, 2.03, 0.71], [6.9, 10.51, 9.19], [10.31, 0.06, 0.28], [7.23, 7.71, 10.49], [3.94, 9.28, 3.11], [3.44, 3.99, 8.78], [0.76, 8.97, 3.84], [8.81, 8.5, 4.91], [5.92, 5.5, 8.53], [5.91, 4.07, 4.71]], "Sn": [[9.9, 6.97, 7.88], [3.51, 5.17, 1.75], [8.94, 4.12, 2.5], [0.3, 9.91, 9.02], [7.42, 0.87, 2.8], [0.15, 2.07, 7.47], [2.97, 2.37, 9.9], [5.68, 8.02, 3.28], [3.77, 0.32, 1.72], [2.43, 7.92, 3.31], [1.46, 7.25, 10.35], [3.98, 7.91, 6.59], [5.14, 0.24, 5.02], [6.71, 9.57, 0.33], [2.22, 4.81, 7.26], [0.22, 9.85, 2.07]], "Zn": [[10.15, 1.88, 4.25], [1.12, 5.06, 3.92], [10.3, 9.6, 5.48], [6.11, 1.78, 8.4], [1.8, 2.55, 2.39], [6.17, 3.18, 0.75], [8.01, 4.08, 8.5]]}}, "density": {"method": "The volume that VASP's r²SCAN+rVV10 gave after the learned potential's quench.", "known_error": "It was 4% from the measured density (root mean square) in 45 oxide glasses and dense films.", "g_per_cm3": 6.04}, "thermal_conductivity": {"method": "Calculated by the harmonic theory of Allen and Feldman, in r²SCAN+rVV10 without spin, by our plane-wave PAW DFT code. That relaxed the cell's atoms again at its volume, to 0.003 eV/Å, and found its force constants by perturbation theory, at 500 eV and Γ. They were interpolated to 4×4×4 wavevectors, with the long-ranged forces of the Born charges. A mode's diffusivity sums its couplings to the others by the heat flux, and we gave that sum's delta function a Gaussian's standard deviation of 1.1 meV, which is four spacings of the lower half of the modes. The modes have Bose–Einstein statistics, and the structure is frozen at every temperature. Anharmonicity, the long free paths of sound waves, any electrons' heat and a film's interfaces are left out.", "known_error": "It usually reads low, and it failed its check on films. For about 55 bulk oxide glasses at room temperature, it gave a median 0.8 of the measured value, and 0.65 to 1.1 for eight in ten. About a quarter of those were measured as diffusivities, which we multiplied by our own heat capacities. For 19 oxide and nitride films the median was 0.8 too, but that range was 0.5 to 1.6, and it predicted the changes between one laboratory's films no better than assuming none. In–Zn and In–Ga–Zn oxides read 0.45 to 0.75, and no oxide of Hf or Zr could be checked. Other temperatures are nearly unchecked, and the cold values can be much lower still, as Si₃N₄'s was at 100 K.", "at_300_k_w_per_m_k": 0.818, "along_x_y_and_z_at_300_k_w_per_m_k": [0.733, 0.839, 0.883], "by_temperature_w_per_m_k": {"100 K": 0.45, "150 K": 0.598, "200 K": 0.699, "250 K": 0.769, "300 K": 0.818, "400 K": 0.879, "500 K": 0.913, "600 K": 0.933}}, "dielectric_response": {"method": "Perturbation theory in r²SCAN+rVV10 by our DFT code, on a shifted 2×2×2 mesh, with the ions' part from the harmonic modes at Γ. One soft mode can dominate that part in a cell.", "known_error": "These weren't themselves checked against measurements. In 356 oxide cells both constants were a median 2% above those of a method in VASP, whose static constant erred by about 25% against measured oxides. That one was 1.6 to 1.8 times too high for five of nine films with much La or Zr, and only 0.4 to 0.6 of the four highest measured constants, those of Nb₂O₅, SrTa₂O₆, LaLuO₃ and a bismuth borate.", "electronic_dielectric_constant": 4.03, "static_dielectric_constant": 12.3, "mean_born_charges_e": {"Ga": 3.02, "O": -2.03, "Sn": 4.01, "Zn": 2.21}}, "run_times": ["r²SCAN+rVV10 relaxation, perturbation theory with a field and Allen–Feldman sums in our DFT code (97 atoms): 657 s on 16 vCPUs (AMD EPYC)."]}